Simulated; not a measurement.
{"formula": "K8I4BrCl3", "space_group": "R-3m", "property": "orbital make-up of the electronic states", "method": {"name": "r²SCAN+rVV10, with Löwdin's projections of the states", "program": "our DFT code", "known_error": "In our tests on 61 crystals, our DFT code and VASP agreed within 0.05 eV on a centre and 1 point on a share nine times in ten, but another choice of orbitals often changes a share by 10 to 60% of itself, and typically moves a centre by 0.1 eV, or by 0.3 for an early metal's d and 0.7 for a metal's p."}, "notes": ["Our DFT code projects the states on free atoms' orbitals, made orthogonal by Löwdin's method, and our own script averages over energy, so counts and shares are approximate.", "A shell's centre is the mean energy of the middle 80% of its filled states, over all its element's atoms, and its marks are the means around their 10% and 90% points. Its count includes its share of the bonds, so a formally empty shell has one too.", "Energies are from the valence-band top, and states are counted down to −17 eV. A shell may have gaps between its marks, so its centre is a mean and needn't be a level. Weight in a distant band can pull a mark far out, and the centre too.", "The shares of the highest filled and the lowest empty state are means over any states that are degenerate with them. Those within 0.3 eV can differ, since a flatter band nearby can outweigh that state.", "These states are calculated without spin–orbit coupling, which would split Br 4p and I 5p.", "The remaining notes are on the crystal's structure and ground state.", "The gap of a halide in r²SCAN+rVV10 is typically 25 to 35% too narrow, by our tests.", "With spin–orbit coupling a gap in r²SCAN+rVV10 is usually too narrow, so it needn't be nearer the real one than the gap without."], "caution": "Some of these results are doubtful; see the notes after them.", "values": {"filled_shells": {"K 3p": {"electrons_per_atom": 6.0, "centre_eV": -12.31, "lower_mark_eV": -12.4, "upper_mark_eV": -12.2}, "I 5p": {"electrons_per_atom": 5.7, "centre_eV": -0.64, "lower_mark_eV": -1.2, "upper_mark_eV": -0.2}, "Br 4p": {"electrons_per_atom": 5.8, "centre_eV": -1.46, "lower_mark_eV": -1.8, "upper_mark_eV": -1.1}, "Cl 3p": {"electrons_per_atom": 5.8, "centre_eV": -1.78, "lower_mark_eV": -2.0, "upper_mark_eV": -1.5}}, "shares_within_0.3_eV_of_the_valence_band_top_percent": {"I 5p": 98, "the rest": 1}, "shares_within_0.3_eV_of_the_conduction_band_bottom_percent": {"I 5p": 1, "Cl 3p": 1, "the rest": 98}, "shares_of_the_highest_filled_state_percent": {"I 5p": 98, "Cl 3p": 1, "Br 4p": 1, "the rest": 1}, "shares_of_the_lowest_empty_state_percent": {"the rest": 100}}, "structure": {"cell": {"a": 9.4, "c": 23.138}, "sites": [["K", "6c", 0, 0, 0.2401], ["K", "18h", 0.1638, 0.8362, 0.0922], ["I", "3a", 0, 0, 0], ["I", "9e", 0.5, 0, 0], ["Br", "3b", 0, 0, 0.5], ["Cl", "9d", 0.5, 0, 0.5]], "relaxed_in": "r²SCAN+rVV10", "starting_structure": "a calculated one from the Alexandria database"}, "ground_state": {"method": "r²SCAN+rVV10", "program": "our DFT code", "energy_above_hull_meV_per_atom": 16, "magnetic_order": "none"}, "notes_on_the_results": {"notes": ["The highest energy at which K 3p holds most of the states is −12.14 eV, and the next band begins 1.35 eV above that.", "The rest of the states lies in shells that aren't named, such as most elements' outer s, or in no orbital, as between the atoms. At the conduction-band bottom it is so large that the named shells are a poor description. Most metals' empty p shells aren't projected on, so their neighbours' counts and shares take in part of that weight."]}, "run_times": {"this_property": ["Our DFT code, r²SCAN+rVV10 single point with density of states (16 atoms, 4×4×4 k-mesh, 8×8×8 k-mesh for the density of states): 40 s on 16 vCPUs (Intel Xeon)."]}}